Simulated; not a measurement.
{"formula": "PbSe", "space_group": "Fm-3m", "property": "the elastic constants, and the bulk, shear and Young's moduli", "method": {"name": "small strains, starting from the crystal as relaxed in PBEsol", "program": "our DFT code", "run_in": "PBEsol", "as_run": ["Our DFT code strained the relaxed crystal, in PBEsol."], "in_general": "The cell is strained slightly along each independent direction, its atoms are relaxed, and the elastic constants are read from the stresses, in the ground state's own method and magnetic order. The moduli are Hill's means for a dense polycrystal at 0 K. They say how a perfect crystal gives at first, and nothing of when it yields or breaks. Our DFT code, VASP or ABINIT gives the forces and stresses, and our own scripts fit the constants to them. Outside our DFT code they also relax the atoms, and they correct VASP's stress for its cutoff."}, "notes": ["Our DFT code strained the relaxed crystal, in PBEsol."], "caution": "Some of these results are doubtful; see the notes after them.", "structure": {"cell": {"a": 6.1}, "sites": [["Pb", "4a", 0, 0, 0], ["Se", "4b", 0.5, 0.5, 0.5]], "relaxed_in": "PBEsol", "starting_structure": "a measured one from the Crystallography Open Database"}, "values": {"bulk_modulus_in_GPa": 54, "shear_modulus_in_GPa": 30, "Young's_modulus_in_GPa": 76}, "notes_on_the_results": {"notes": ["Elastic constants in GPa (atoms relaxed under strains of about 1%): C₁₁ = 139, C₁₂ = 11.4, C₄₄ = 17.1.", "A polycrystal, by Hill's mean: bulk modulus 53.9 GPa, shear modulus 30.0 GPa, Young's modulus 75.8 GPa, Poisson's ratio 0.27. The crystal is so anisotropic that the mean is only a rough guide, since Reuss's and Voigt's bounds put the shear modulus between 24.2 and 35.7 GPa."]}, "run_times": {"this_calculation": ["Our DFT code, PBEsol relaxation in a fixed cell for the elastic constants, 2 runs (2 atoms, 1,024 k-points, 1 step): 3 s each on 4 vCPUs (Intel Xeon)."]}}